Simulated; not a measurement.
{"material": "amorphous Ti₀.₉Sc₀.₁O₁.₉₅ on 4H-SiC", "family": "amorphous insulators on GaN and silicon carbide", "design": {"channel": "4H-SiC", "host": "Ti", "guest": "Sc", "share": 0.1, "nitrogen": 0}, "what": "one cell of amorphous Ti₀.₉Sc₀.₁O₁.₉₅", "formula": "Sc4Ti32O70", "method": "Quenched from the melt with the learned potential PET-MAD, which also gave the vibrations, and relaxed with its cell in r²SCAN (our DFT code). The gap with vibrations is from one snapshot, so its difference from the gap at rest is noisy. A gap is at Γ. It passes over one filled level for every 20 anions, and up to as many empty ones that are spread over fewer than ten atoms. The number of empty levels that are passed over is 1 in r²SCAN, 1 in HSE06, and in dielectric-dependent PBE0 1 at rest and 4 in the snapshot. So those four gaps may not all end on the same level. With 1 empty level passed over in each, and the same filled ones, the gaps would be 3.37, 4.57, 5.10 and 4.59 eV. Our DFT code is version 0.2.0, and VASP is version 6.6.1, in our patched build r10. PET-MAD gives forces in two ways, as the gradient of its energy and by a quicker direct prediction, which needn't agree with it. This cell was quenched with the gradient, and the glasses in the method's own check against measurements with the direct forces. The optical permittivity is from r²SCAN in VASP.", "check_against_measurements": {"summary": "Barriers for holes were compared with 18 photoemission values from three groups, mostly of simple oxides on GaN. A change of insulator within one group's values was 0.63 eV off, against 1.03 eV for predicting no change, but among the metal oxides alone it was hardly better than predicting no change. Barriers for electrons failed the same check (1.6 eV off, no better than no change), and oxynitrides, the interface's own dipole and the other properties are unchecked.", "properties": {"barrier for holes": {"bar": "missed, with an error in a change of 0.63 eV, where 0.5 was allowed and predicting no change gives 1.03", "least_change_taken_as_resolved": "0.65 eV"}}, "failed": {"barrier for electrons": "an error in a change of 1.63 eV, against a bar of 0.50 and 1.60 for predicting no change"}}, "known_limit": "Against 12 measured cases on GaN and SiC, ten of this method's conduction edges were within about 0.8 eV, as often high as low. MgO's was about 3 eV too low, and that of an oxide of Al and Ti 1.5 eV too high. So a change in the barrier for electrons between insulators was no better than predicting none.", "caveats": ["By our own rule, a cell is partly crystallised if its cations' strongest Bragg peak is over half a perfect crystal's. Glassy ones have 0.15 to 0.4 of it, and some lie between.", "The hybrid's gaps of these glasses can miss those of real films by about 2 eV either way. Silica's is 9.9 eV against a measured 8.9 (Afanas'ev and Stesmans, 2000), and MgO's barriers on GaN are 2.3 eV for holes and 0.1 for electrons, against a measured 1.2 and 2.8 (Supardan and colleagues, 2019)."], "quench_ps": 14.1, "partly_crystallised": false, "density_g_cm3": 3.372, "optical_permittivity_zz": 4.439, "gap_ev": {"r2scan": 3.372, "hse06": 4.574, "dielectric_dependent_pbe0": 5.103, "dielectric_dependent_pbe0_with_vibrations": 4.923}, "cations": {"Sc": {"anions_around": 6.0, "median_bond_angstrom": 2.087}, "Ti": {"anions_around": 5.438, "median_bond_angstrom": 1.93}}, "largest_force_left_ev_angstrom": 0.512, "structure_from_learned_potential": {"lattice_angstrom": [[11.279, 0.0, 0.0], [0.0, 11.279, 0.0], [0.0, 0.0, 11.279]], "sites_fractional": [["Ti", 0.1488, 0.5728, 0.5774], ["Ti", 0.5994, 0.2558, 0.6269], ["Sc", 0.9119, 0.1412, 0.0067], ["O", 0.7143, 0.3231, 0.5236], ["O", 0.5012, 0.3991, 0.5116], ["Ti", 0.1472, 0.9764, 0.4321], ["O", 0.9104, 0.2611, 0.8836], ["Ti", 0.1437, 0.792, 0.1931], ["O", 0.1107, 0.4025, 0.9079], ["O", 0.8107, 0.2371, 0.134], ["O", 0.8991, 0.0289, 0.71], ["O", 0.8327, 0.6966, 0.6602], ["O", 0.4503, 0.7246, 0.0295], ["Ti", 0.7157, 0.6065, 0.274], ["O", 0.1082, 0.2204, 0.7192], ["O", 0.212, 0.4372, 0.6853], ["O", 0.4856, 0.8342, 0.6224], ["O", 0.4286, 0.5524, 0.7177], ["O", 0.9289, 0.8492, 0.5376], ["Ti", 0.3704, 0.4429, 0.6152], ["O", 0.9264, 0.8078, 0.8183], ["Ti", 0.9197, 0.6605, 0.097], ["O", 0.0278, 0.557, 0.7169], ["O", 0.1125, 0.6296, 0.1813], ["O", 0.6973, 0.902, 0.6017], ["Ti", 0.9133, 0.6309, 0.7997], ["Ti", 0.4986, 0.696, 0.7317], ["Ti", 0.076, 0.3776, 0.7508], ["O", 0.8053, 0.5135, 0.8404], ["Sc", 0.0386, 0.5144, 0.3195], ["Ti", 0.395, 0.8825, 0.3294], ["O", 0.4384, 0.0223, 0.2575], ["O", 0.4318, 0.4906, 0.2409], ["O", 0.2867, 0.2036, 0.1506], ["O", 0.6331, 0.8953, 0.0486], ["O", 0.5991, 0.642, 0.5918], ["Ti", 0.6189, 0.7423, 0.0336], ["O", 0.0609, 0.2203, 0.0747], ["O", 0.2503, 0.6353, 0.9818], ["Ti", 0.8873, 0.6916, 0.5031], ["Ti", 0.5358, 0.9871, 0.6824], ["O", 0.2954, 0.9177, 0.4543], ["O", 0.9026, 0.3843, 0.3319], ["O", 0.6069, 0.6675, 0.8547], ["Ti", 0.8592, 0.3858, 0.1782], ["Ti", 0.1339, 0.5367, 0.0196], ["O", 0.3729, 0.7718, 0.7998], ["Ti", 0.9106, 0.3541, 0.5057], ["O", 0.36, 0.0192, 0.6912], ["O", 0.5127, 0.1525, 0.0507], ["Ti", 0.364, 0.1614, 0.7746], ["O", 0.6144, 0.6898, 0.1899], ["O", 0.5746, 0.2789, 0.2205], ["O", 0.8235, 0.5206, 0.5173], ["O", 0.685, 0.3493, 0.9391], ["Ti", 0.1929, 0.2789, 0.0173], ["Ti", 0.659, 0.2404, 0.057], ["O", 0.0365, 0.6386, 0.4568], ["O", 0.5272, 0.8182, 0.3878], ["O", 0.4121, 0.9495, 0.9635], ["O", 0.0094, 0.6382, 0.9466], ["O", 0.9954, 0.0004, 0.9515], ["O", 0.1173, 0.9931, 0.5943], ["Ti", 0.8015, 0.3307, 0.7987], ["O", 0.7287, 0.4729, 0.1705], ["Ti", 0.2276, 0.2512, 0.3006], ["Ti", 0.014, 0.1151, 0.6383], ["O", 0.3862, 0.2647, 0.3428], ["O", 0.6318, 0.4267, 0.7138], ["O", 0.9834, 0.8087, 0.1014], ["O", 0.3036, 0.7852, 0.2437], ["O", 0.5023, 0.4815, 0.9635], ["Ti", 0.6675, 0.4857, 0.541], ["O", 0.7143, 0.2139, 0.7294], ["Ti", 0.4432, 0.1685, 0.1987], ["Sc", 0.3913, 0.5532, 0.075], ["O", 0.1912, 0.8592, 0.0529], ["Ti", 0.6236, 0.4961, 0.8644], ["O", 0.4117, 0.2849, 0.6806], ["Ti", 0.6208, 0.7864, 0.5128], ["O", 0.7459, 0.7223, 0.4177], ["O", 0.1971, 0.7145, 0.6169], ["O", 0.1551, 0.3843, 0.2945], ["Ti", 0.5692, 0.0109, 0.9472], ["O", 0.5132, 0.1195, 0.8131], ["O", 0.2879, 0.5225, 0.5017], ["Ti", 0.0444, 0.8578, 0.9373], ["O", 0.2485, 0.4285, 0.0761], ["O", 0.9747, 0.4776, 0.111], ["O", 0.6125, 0.9261, 0.8145], ["O", 0.1779, 0.8662, 0.8384], ["O", 0.0883, 0.8813, 0.3171], ["O", 0.5649, 0.1077, 0.5757], ["O", 0.161, 0.1234, 0.3749], ["Sc", 0.2568, 0.8661, 0.6807], ["O", 0.6302, 0.5086, 0.3771], ["O", 0.8817, 0.6312, 0.2609], ["Ti", 0.5059, 0.3937, 0.3299], ["O", 0.9521, 0.1922, 0.5139], ["O", 0.915, 0.3587, 0.6799], ["O", 0.7793, 0.6812, 0.0286], ["Ti", 0.8513, 0.8784, 0.6742], ["O", 0.2748, 0.2009, 0.9019], ["O", 0.0496, 0.4255, 0.5026], ["Ti", 0.3251, 0.8174, 0.9545], ["O", 0.7164, 0.1099, 0.9814]]}, "structure_after_r2scan": {"lattice_angstrom": [[11.046, 0.211, -0.29], [0.211, 11.39, 0.017], [-0.29, 0.017, 11.095]], "sites_fractional": [["Ti", 0.1503, 0.5773, 0.5926], ["Ti", 0.6399, 0.2391, 0.6427], ["Sc", 0.9077, 0.1467, 0.043], ["O", 0.7267, 0.3087, 0.5241], ["O", 0.4904, 0.3929, 0.5075], ["Ti", 0.1564, 0.9927, 0.4011], ["O", 0.8768, 0.3061, 0.9723], ["Ti", 0.1516, 0.7966, 0.1705], ["O", 0.1127, 0.3721, 0.9069], ["O", 0.7995, 0.2287, 0.1724], ["O", 0.9077, 0.0223, 0.7078], ["O", 0.7756, 0.7139, 0.6838], ["O", 0.4412, 0.7689, 0.0158], ["Ti", 0.7195, 0.5944, 0.272], ["O", 0.1212, 0.2005, 0.708], ["O", 0.2148, 0.469, 0.7193], ["O", 0.4995, 0.8278, 0.622], ["O", 0.4474, 0.5305, 0.7546], ["O", 0.9226, 0.8254, 0.571], ["Ti", 0.3705, 0.4319, 0.6347], ["O", 0.9239, 0.8134, 0.8304], ["Ti", 0.9294, 0.6667, 0.0844], ["O", 0.9852, 0.607, 0.6988], ["O", 0.1134, 0.6439, 0.186], ["O", 0.6936, 0.9086, 0.5679], ["Ti", 0.879, 0.6455, 0.8143], ["Ti", 0.4835, 0.6913, 0.7203], ["Ti", 0.0902, 0.3568, 0.7284], ["O", 0.7681, 0.5164, 0.8444], ["Sc", 0.0409, 0.5347, 0.3098], ["Ti", 0.4051, 0.8736, 0.3214], ["O", 0.4555, 0.0094, 0.2594], ["O", 0.4097, 0.5055, 0.2565], ["O", 0.2858, 0.1539, 0.1297], ["O", 0.639, 0.8896, 0.0201], ["O", 0.5749, 0.6201, 0.5848], ["Ti", 0.6182, 0.736, 0.0141], ["O", 0.0575, 0.2218, 0.1267], ["O", 0.2597, 0.5834, 0.0094], ["Ti", 0.8908, 0.6732, 0.5509], ["Ti", 0.5525, 0.9898, 0.6593], ["O", 0.3036, 0.9155, 0.4427], ["O", 0.9059, 0.4029, 0.3449], ["O", 0.5954, 0.6877, 0.8411], ["Ti", 0.8742, 0.3739, 0.1789], ["Ti", 0.1315, 0.4976, 0.0193], ["O", 0.3572, 0.7749, 0.7829], ["Ti", 0.9011, 0.3581, 0.5103], ["O", 0.3717, 0.0185, 0.6689], ["O", 0.526, 0.1426, 0.0516], ["Ti", 0.3705, 0.1448, 0.7741], ["O", 0.6124, 0.6804, 0.179], ["O", 0.5605, 0.2888, 0.2115], ["O", 0.8151, 0.5035, 0.5543], ["O", 0.6353, 0.3478, 0.9391], ["Ti", 0.1815, 0.2451, 0.0128], ["Ti", 0.6503, 0.2482, 0.0729], ["O", 0.0261, 0.6207, 0.4661], ["O", 0.534, 0.7946, 0.3835], ["O", 0.4283, 0.985, 0.9076], ["O", 0.0036, 0.6019, 0.9433], ["O", 0.0136, 0.0377, 0.9522], ["O", 0.1101, 0.9881, 0.5587], ["Ti", 0.7981, 0.344, 0.8313], ["O", 0.7438, 0.4661, 0.1605], ["Ti", 0.2014, 0.2688, 0.2603], ["Ti", 0.0141, 0.1045, 0.628], ["O", 0.37, 0.2643, 0.3139], ["O", 0.6285, 0.396, 0.7081], ["O", 0.9952, 0.8114, 0.0699], ["O", 0.3213, 0.7706, 0.2232], ["O", 0.5356, 0.5523, 0.0049], ["Ti", 0.6518, 0.4734, 0.5426], ["O", 0.7576, 0.2056, 0.7519], ["Ti", 0.4372, 0.1562, 0.1949], ["Sc", 0.4048, 0.6202, 0.1167], ["O", 0.2027, 0.8629, 0.0266], ["Ti", 0.5939, 0.5, 0.8685], ["O", 0.3662, 0.2785, 0.6799], ["Ti", 0.6303, 0.7678, 0.5177], ["O", 0.7535, 0.6899, 0.4312], ["O", 0.2032, 0.7193, 0.6063], ["O", 0.1485, 0.3925, 0.3305], ["Ti", 0.6061, 0.0237, 0.9277], ["O", 0.5388, 0.1311, 0.7865], ["O", 0.2835, 0.5152, 0.5176], ["Ti", 0.0542, 0.8937, 0.9176], ["O", 0.229, 0.3705, 0.1054], ["O", 0.994, 0.4753, 0.129], ["O", 0.669, 0.9477, 0.7877], ["O", 0.1758, 0.9115, 0.8093], ["O", 0.0973, 0.8983, 0.2824], ["O", 0.5769, 0.1097, 0.5607], ["O", 0.165, 0.1368, 0.354], ["Sc", 0.2548, 0.878, 0.648], ["O", 0.6342, 0.4876, 0.3691], ["O", 0.8765, 0.6406, 0.2414], ["Ti", 0.4869, 0.3914, 0.3305], ["O", 0.9401, 0.1952, 0.5148], ["O", 0.9234, 0.3552, 0.729], ["O", 0.7876, 0.6903, 0.9979], ["Ti", 0.8263, 0.8862, 0.6919], ["O", 0.2766, 0.1853, 0.8963], ["O", 0.053, 0.4061, 0.5638], ["Ti", 0.3352, 0.8637, 0.9213], ["O", 0.7316, 0.1127, 0.9882]]}, "run_times": ["r²SCAN and HSE06 on the channel's crystal in our DFT code (8 atoms): 8 s on 16 vCPUs (Intel Xeon).", "melt and quench of the insulator on the channel with PET-MAD, 10 runs (283 atoms): 790 to 1,764 s each on 16 vCPUs (AMD EPYC, Intel Xeon).", "r²SCAN relaxation of the stack in our DFT code, 10 runs (379 atoms): 223 to 620 s each on 16 vCPUs (AMD EPYC, Intel Xeon).", "melt, quench and vibrations of the glass with PET-MAD, on its energy's gradient, 6 runs (106 atoms): 3,785 to 3,989 s each on 4 vCPUs (AMD EPYC).", "r²SCAN relaxation of the glass in our DFT code, 6 runs (106 atoms): 157 to 917 s each on 16 vCPUs (AMD EPYC, Intel Xeon).", "levels of the glass in our DFT code, once with HSE06 and twice with dielectric-dependent PBE0, 6 runs (106 atoms): 268 to 999 s each on 16 vCPUs (AMD EPYC, Intel Xeon)."]}